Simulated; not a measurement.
{"formula": "Zn3As2", "space_group": "P4_2/nmc", "property": "relaxed structure and ground state", "method": {"name": "LDA", "program": "dft", "in_general": "The crystal is relaxed with density functional theory in a plane-wave PAW code, using LDA, the local density approximation, with spin. DFT starts from a learned potential's guess (PET-MAD or PET-OMat) where that lies near the starting structure, and from the starting structure too where the guess goes far. A few collinear magnetic orders are tried wherever a moment survives, and the relaxation keeps the starting symmetry unless such an order lowers it. All this is at 0 K, for perfectly ordered crystals, without zero-point energy, spin–orbit coupling, a Hubbard U or long-range dispersion forces.", "caveats": ["Its PAW files were made for PBE, and in tests two programs' LDA formation energies typically differed by 0.01 eV per atom, and by 0.02 in oxides."]}, "values": {"volume_Å3_per_atom": 19.19, "density_g_per_cm3": 5.99, "formation_energy_eV_per_atom": -0.086, "band_gap_eV": 0.0, "magnetic_order": "none"}, "structure": {"origin_choice": 2, "cell": {"a": 8.179, "c": 11.472}, "sites": [["Zn", "8g", 0.25, 0.0257, 0.1389], ["Zn", "8g", 0.25, 0.4996, 0.3889], ["Zn", "8g", 0.25, 0.5241, 0.8694], ["As", "4c", 0.75, 0.25, -0.0049], ["As", "4d", 0.25, 0.25, 0.4981], ["As", "8f", -0.0039, 1.0039, 0.25]], "relaxed_in": "LDA", "starting_structure": "a calculated one from the Materials Project", "before_relaxation": {"space_group": "P4_2/nmc", "origin_choice": 2, "cell": {"a": 8.327, "c": 11.736}, "sites": [["Zn", "8g", 0.25, 0.0304, 0.1362], ["Zn", "8g", 0.25, 0.5032, 0.3962], ["Zn", "8g", 0.25, 0.528, 0.8601], ["As", "4c", 0.75, 0.25, 0.0033], ["As", "4d", 0.25, 0.25, 0.4963], ["As", "8f", 0.0023, 0.9977, 0.25]]}}, "notes_on_the_results": {"notes": ["Relaxed Zn₃As₂: space group P4_2/nmc, 40 atoms in the primitive cell, 19.19 Å³ per atom, 5.99 g/cm³", "Neighbours: Zn1 has 4 As (3 at 2.44 and 1 at 2.73 Å) and 4 Zn (1 at 2.87, 2 at 3.06 and 1 at 3.12 Å) [ZnAs₄ tetrahedron, uneven bonds, angles 104 to 116°]. Zn2 has 4 As (1 at 2.38, 1 at 2.39 and 2 at 2.62 Å) and 5 Zn (1 at 2.87, 2 at 3.04 and 2 at 3.06 Å) [ZnAs₄ tetrahedron, angles 105 to 118°]. Zn3 has 4 As (1 at 2.41, 2 at 2.44 and 1 at 2.68 Å) and 3 Zn (2 at 3.04 and 1 at 3.12 Å) [ZnAs₄ tetrahedron, uneven bonds, angles 105 to 114°]. As1 has 6 Zn (2 at 2.38, 2 at 2.41 and 2 at 2.73 Å). As2 has 6 Zn (2 at 2.39, 2 at 2.44 and 2 at 2.68 Å). As3 has 6 Zn (4 at 2.44 and 2 at 2.62 Å).", "Formation energy: −0.086 eV per atom, from hcp Zn (space group P6_3/mmc) and grey As (space group R-3m).", "Magnetism: no moments survive from a start with parallel spins.", "Band gap (LDA): none, as the valence and conduction bands overlap, by at least 0.06 eV. The density of states at the Fermi level, averaged over about 0.1 eV, is under 0.02 per eV per atom."]}, "run_times": {"this_calculation": ["The learned potential PET-MAD, first guess at the structure, which DFT may not use (40 atoms): 9 s on 4 vCPUs (AMD EPYC).", "LDA single point, 4 runs (40 atoms): from 14 s (3×3×3 k-mesh, light settings) to 79 s (18 k-points, spin-polarised) on 4 vCPUs (AMD EPYC), summing to 3.0 min.", "LDA relaxation (40 atoms, 64 k-points, 8 steps): 1.9 min on 16 vCPUs (AMD EPYC).", "LDA single point with band energies, 3 runs (40 atoms, 36 k-points): from 15 s (bands at 9 k-points) to 95 s (bands at 124 k-points) on 16 vCPUs (AMD EPYC), summing to 2.4 min.", "Together these used 81 vCPU-minutes."]}}